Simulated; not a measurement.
{"formula": "Mg2InSbN4", "space_group": "Pmn2_1", "property": "point defect", "of": {"defect": "Li on Mg's site"}, "method": {"name": "r²SCAN supercell at one k-point, searched from several starting structures in PBEsol, corrected for its size, and set against HSE06's band edges", "program": "VASP 6.6.1, with our DFT code for the band edges and the permittivity, and pydefect 0.10.1 for the correction", "known_error": "Twenty-four acceptors' levels were 0.26 eV from measured ones on average, and mostly too deep, and localised holes were up to 0.8 eV too deep; formation energies were 0.5 eV off for Schottky and Frenkel pairs, nearly all in halides, and a like calculation of neutral oxygen vacancies was 0.8 eV off."}, "notes": ["Charges from +3 to −1 were calculated, in a supercell of 64 atoms whose images lie 10.6 Å apart. There, at one mean-value k-point, away from Γ, VASP relaxed 16 defect structures with PBEsol, and then, with r²SCAN, the best at each charge that the defect held. A relaxation stops, often at its first step in the second functional, once it is predicted to gain under 4 meV more in the first or 8 meV in the second, and that gain is counted. One that runs out of steps may have up to 50 meV left. The size correction (after Kumagai and Oba) uses a static permittivity of 8.4 to 10.4 by axis.", "This Li has no valence electron left to give once the defect's charge is −1, so at +1 the further holes are on the host's atoms. Only the nearest neighbours are listed, so longer bonds may be left out.", "The remaining notes are on the crystal's structure and ground state.", "The gap in r²SCAN is typically 20 to 30% too narrow, by our tests."], "caution": "Some of these results are doubtful; see the notes after them.", "structure": {"cell": {"a": 6.831, "b": 5.943, "c": 5.486}, "sites": [["Mg", "4b", 0.2492, 0.167, 0], ["In", "2a", 0, 0.3351, 0.4989], ["Sb", "2a", 0, 0.6701, 0.9952], ["N", "2a", 0, 0.349, 0.1022], ["N", "2a", 0, 0.6779, 0.632], ["N", "4b", 0.2355, 0.8337, 0.1177]], "relaxed_in": "r²SCAN", "starting_structure": "a calculated one from the Alexandria database"}, "values": {"host_band_gap_eV": 2.24, "stable_charges": [1, 0, -1], "further_charges_may_be_stable": true, "transition_levels": [{"charges": "+1/0", "above_valence_band_eV": null, "below_conduction_band_eV": null}, {"charges": "0/-1", "above_valence_band_eV": 0.87, "below_conduction_band_eV": 1.37, "kind": "hole localised at the defect"}], "formation_energy_with_fermi_level_at_valence_band_top_eV": {"+1": 2.36, "0": 2.39, "-1": 3.26}, "formation_energy_with_fermi_level_in_mid_gap_eV": 2.14, "growth_for_these_energies": {"chemical_potentials_from_elements_at_0_K_eV": {"Li": -0.89, "Mg": -1.54}, "in_equilibrium_with": ["solid InSb from the Materials Project", "solid Mg₃N₂ from the Materials Project", "solid InN from the Materials Project", "solid Li₃Sb from the Materials Project"]}, "unpaired_electrons": {"+1": 0, "0": 1, "-1": 0}, "capture_of_a_carrier": {"charge_before": 0, "captures": "electron", "zero_phonon_line_eV": 1.37, "relaxation_energy_eV": 0.51, "mean_phonon_energy_meV": 54, "huang_rhys_factor": 9.5, "classical_barrier_to_nonradiative_capture_eV": 0.36, "emission_peak_if_radiative_eV": 0.86, "emission_width_at_300_K_eV": 0.44}}, "ground_state": {"method": "r²SCAN", "program": "our DFT code", "energy_above_hull_meV_per_atom": 7, "magnetic_order": "none"}, "notes_on_the_results": {"notes": ["Aligned by the mean electrostatic potential, HSE06's valence-band top lies 0.54 eV below r²SCAN's, and its conduction-band bottom 0.16 eV above r²SCAN's, whose gap is 1.55 eV with the supercell's settings. These values leave out spin–orbit coupling, which hardly changes the ground state's gap. Unless it is said below, a deep level stays put while those edges move, so its depth changes by that edge's shift.", "The level (+1/0) isn't settled, since if the localised hole comes out too deep, it comes out too near the valence band. The crossing (+1/−1) doesn't depend on that, and lies 0.45 eV above the valence-band top. At the level (0/−1) the hole is localised on a single N (one with 1 In, 1 Li, 1 Mg and 1 Sb neighbours). Its energy is taken from the orbital that it empties, in the distorted cell with that orbital filled, since r²SCAN would spread it out, and moves with the valence-band top from r²SCAN to HSE06.", "At a charge of −1, it has 4 N at 2.06 to 2.11 Å, where Mg had 4 N at 2.09 Å. At a charge of +1, it has 4 N at 1.96 to 2.23 Å, where Mg had 4 N at 2.09 Å, and lies 0.4 Å off the site, and 2 N atoms have moved 1.1 to 1.4 Å off their sites, and two N have formed a bond of 1.24 Å. At a charge of 0 the defect has the localised hole. 60% of its orbital is on one N, with 13% in all on two more N nearby. The first N's bond to Sb, of 1.98 Å, lengthens by 0.05 Å, its bond to Mg, of 2.05 Å, lengthens by 0.05 Å, its bond to Li, of 2.06 Å, lengthens by 0.28 Å, and its bond to In, of 2.14 Å, lengthens by 0.04 Å.", "By these energies the crystal can't form from N₂ at 1000 K and 1 bar (−1.03 eV for N), so, of the growths that its competing phases allow, the one that needs the least of that gas is taken, whether or not it is the best. These energies put the crystal 1 meV per atom above its competing phases of other formulas, which is within the functional's error, so it is taken as level with them, which narrows the chemical potentials' range or fixes them.", "At a charge of 0 the defect can capture an electron from the conduction-band bottom, which frees 1.37 eV. The atoms then move, by 1.8 amu^½ Å in mass-weighted distance, and give 0.51 eV to phonons, so the emission peaks at 0.86 eV. Of that relaxation, 0.15 eV is the correction for the cell's size, mostly for the ions' polarisation beyond it. The motion and its forces are only those within the cell. By the forces that set off that motion, the phonons' mean energy is 54 meV, and so the Huang–Rhys factor is 9.5. That makes the band 0.39 eV wide at half its height in the cold, and 0.44 eV at 300 K. The two states' parabolas cross 0.36 eV up, which is the classical barrier to capture without light. Any error in HSE06's gap passes into these energies. Stiff modes rule the phonons' mean energy, so the Huang–Rhys factor is a lower bound. In our tests in GaN, this method's emission peaks were 0.15 to 0.9 eV too low.", "These further numbers aren't settled. States at a charge of +3 and +2 aren't counted, since this method can't put a further, loosely held hole on the same footing as the trapped first one. If they are counted, then by r²SCAN's own states, at +3, +2, +1, 0 and −1, without the trapped one, (+3/+2) lies 0.26 eV above the valence-band top, and (+2/−1) lies 0.54 eV above the valence-band top.", "These numbers aren't settled, and are only for information. Counted from the valence-band top, the runs put the level (+1/0) at 0.03 eV."]}, "run_times": {"this_property": ["Our DFT code, r²SCAN single point (16 atoms, 48 k-points): 11 s on 4 vCPUs (AMD EPYC).", "Our DFT code, HSE06 single point (16 atoms, 54 k-points): 61 s on 16 vCPUs (AMD EPYC).", "Our DFT code, r²SCAN single point with band energies (16 atoms, 108 k-points, bands at 4 k-points): 18 s on 4 vCPUs (AMD EPYC).", "Our DFT code, r²SCAN DFPT Γ-point phonons, permittivity and Born charges with their ground state (16 atoms, 72 k-points, 336-point k-mesh for the density and further k-points of its own for the field's response): 2.9 min on 16 vCPUs (AMD EPYC).", "pydefect, finite-size charge corrections, 21 runs: 2 to 4 s each on 4 vCPUs (AMD EPYC), summing to 58 s.", "Its runs, timed or not, include those on the perfect crystal, and any on an element, but not those behind its hull of competing phases."]}}